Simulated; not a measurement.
{"formula": "V2PdN", "space_group": "Pmmn", "property": "altermagnetism and spin splitting", "method": {"name": "r²SCAN", "program": "dft", "known_error": "Its classing of a given order agreed with a second analysis for all 137 antiferromagnets in our tests, so it is as sure as the calculated order and structure."}, "notes": ["The remaining notes are on the crystal's structure and ground state.", "r²SCAN can give a metal moments that are too large, or that the real one lacks, and can choose the wrong order."], "values": {"is_altermagnet": false, "largest_spin_moment_within_a_sphere_μB": 0.82}, "structure": {"origin_choice": 2, "cell": {"a": 2.829, "b": 3.966, "c": 8.24}, "sites": [["V", "2a", 0.25, 0.25, 0.0739], ["V", "2a", 0.25, 0.25, 0.7355], ["Pd", "2a", 0.25, 0.25, 0.4125], ["N", "2b", 0.25, 0.75, 0.0986]], "relaxed_in": "r²SCAN", "starting_structure": "a calculated one from the Alexandria database"}, "ground_state": {"method": "r²SCAN", "program": "dft", "energy_above_hull_meV_per_atom": 48, "magnetic_order": "antiferromagnetic"}, "notes_on_the_results": {"notes": ["In the calculated order, spins are parallel out to 3.97 Å, and opposed in all of the V2–V2 pairs at 4.58 Å and in none at 4.87 Å. That leaves out the V atoms with smaller moments. An element's sites are numbered as they come in the structure. The real crystal's pattern can be another.", "It isn't an altermagnet, since a translation takes one spin's atoms to the other's, which makes the two spins' bands the same at every k-point. None of the orders that were searched is one."]}}